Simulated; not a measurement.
{"formula": "PuH2Cl", "space_group": "R-3m", "property": "band gap", "method": {"name": "HSE06, without phonons or spin–orbit coupling", "program": "dft", "known_error": "We have no test on such magnets, and in our tests on four magnetic dioxides of actinides HSE06 missed the measured gap by 0.3 eV on average."}, "notes": ["Spin–orbit coupling, which is left out, splits the 5f bands of plutonium, and may change this gap markedly.", "HSE06's band edges were sought on its k-mesh, at points where the ground state's bands lie at or near their edges, and where its own levels pointed to a narrower gap. So a place that symmetry doesn't fix is usually taken from those bands, and is only rough.", "HSE06 with spin–orbit coupling isn't set up here for magnets.", "Coordinates of k are in the reciprocal axes of the conventional cell.", "The remaining notes are on the crystal's structure and ground state.", "A partly filled 5f shell has several states in r²SCAN, and a calculation can end in one that is up to 0.1 eV per atom above the lowest, with another gap and another ranking of the magnetic orders.", "r²SCAN puts the filled 5f levels of plutonium too high and the empty ones too low, so the real gap may be much wider than r²SCAN's.", "The ground state's two gaps alone don't show whether spin–orbit coupling has inverted the bands.", "r²SCAN+rVV10 can choose the wrong magnetic order, or give one to a crystal that really has none."], "caution": "The crystal's structure or ground state is in some doubt; see the notes after the results.", "values": {"band_gap_eV": 3.24, "gap_type": "indirect", "valence_top_at": "near k = (0.33, 0.33, 0)", "conduction_bottom_at": "zone-boundary point k = (0, 0.5, 1)", "least_direct_gap_eV": 3.31, "least_direct_gap_at": "near k = (0.33, 0.33, 0)", "band_gap_with_spin_orbit_eV": null}, "structure": {"cell": {"a": 3.802, "c": 29.421}, "sites": [["Pu", "6c", 0, 0, 0.1107], ["H", "6c", 0, 0, 0.188], ["H", "6c", 0, 0, 0.4523], ["Cl", "6c", 0, 0, 0.2839]], "relaxed_in": "r²SCAN+rVV10", "starting_structure": "a calculated one, made by putting other elements into a structure from the Materials Project or the Crystallography Open Database and relaxing it with the learned potential PET-OMat"}, "ground_state": {"method": "r²SCAN+rVV10", "program": "dft", "energy_above_hull_meV_per_atom": 0, "band_gap_eV": 0.82, "band_gap_with_spin_orbit_eV": 0.46, "magnetic_order": "antiferromagnetic", "kind_of_order_is_decided_in_this_method": false}, "notes_on_the_results": {"notes": ["The remaining notes are on the crystal's structure and ground state.", "The ground state's moments on plutonium are the spins alone, without the orbital moments that spin–orbit coupling brings. The real moments on plutonium, and their order, may be quite different, or they may vanish.", "The magnetic order is undecided, since the states that were compared may fill their orbitals differently."]}, "run_times": {"this_property": ["HSE06 single point with band energies, 2 runs (8 atoms, 64 k-points, bands at 4 k-points, spin-polarised): 69 to 90 s each on 16 vCPUs (AMD EPYC).", "PBEsol+U single point, 2 runs (8 atoms, 25 k-points, spin-polarised): 6 to 10 s each on 4 vCPUs (AMD EPYC).", "PBEsol+U search for the lowest filling of the orbitals (8 atoms, 25 k-points, spin-polarised, light settings): 66 s on 4 vCPUs (AMD EPYC).", "Together these used 48 vCPU-minutes."]}}